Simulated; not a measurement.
{"formula": "Li3Pa2TiSe6", "space_group": "C2/m", "property": "band gap", "method": {"name": "HSE06, without phonons or spin–orbit coupling", "program": "dft", "known_error": "In our tests HSE06 left no gap in two magnets that are measured to have one of about 1 eV or more."}, "notes": ["The calculation keeps the crystal's symmetry, so it could miss a gap that needs orbitals or charges to order, or atoms to pair.", "The remaining notes are on the crystal's structure and ground state.", "Few compounds of Pa have been made, so a missing competing phase is likelier than usual.", "A partly filled 5f shell has several states in r²SCAN, and a calculation can end in one that is up to 0.1 eV per atom above the lowest, with another gap and another ranking of the magnetic orders.", "r²SCAN puts the filled 5f levels of protactinium too high and the empty ones too low, which can close a gap.", "Without a U, r²SCAN can turn an insulating sulfide or selenide with moments into a metal, as r²SCAN did GaV₄S₈ in our tests, though most such metals had no gap in HSE06 either.", "r²SCAN can give a metal moments that are too large, or that the real one lacks, and can choose the wrong order."], "caution": "Some of these results are doubtful; see the notes after them.", "structure": {"cell": {"a": 17.445, "b": 3.916, "c": 8.094, "beta": 105.22}, "sites": [["Li", "2a", 0, 0, 0], ["Li", "4i", 0.3357, 0, 0.6694], ["Pa", "4i", 0.3381, 0, 0.181], ["Ti", "2c", 0, 0, 0.5], ["Se", "4i", 0.1641, 0, 0.086], ["Se", "4i", 0.1625, 0, 0.5627], ["Se", "4i", 0.4951, 0, 0.7324]], "relaxed_in": "r²SCAN", "starting_structure": "a calculated one from the Alexandria database"}, "values": {"band_gap_eV": 0.0}, "ground_state": {"method": "r²SCAN", "program": "dft", "energy_above_hull_meV_per_atom": 18, "band_gap_eV": 0.0, "band_gap_with_spin_orbit_eV": 0.0, "magnetic_order": "antiferromagnetic"}, "notes_on_the_results": {"notes": ["HSE06's state is the lower of two that were found with the d or f orbitals filled differently, by 10 meV per atom.", "The remaining notes are on the crystal's structure and ground state.", "The ground state's moments on protactinium are the spins alone, without the orbital moments that spin–orbit coupling brings. The real moments on protactinium, and their order, may be quite different, or they may vanish."]}, "run_times": {"this_property": ["HSE06 single point with band energies, 4 runs (24 atoms, 40 k-points, bands at 5 k-points, spin-polarised): 32 to 54 min each on 32 vCPUs (Intel Xeon), summing to 2.7 h.", "PBEsol+U single point, 3 runs (24 atoms, 5 k-points, spin-polarised): 49 s to 2.1 min each on 4 vCPUs (Intel Xeon), summing to 4.5 min.", "PBEsol+U search for the lowest filling of the orbitals (24 atoms, 5 k-points, spin-polarised, light settings): 2.2 min on 4 vCPUs (Intel Xeon).", "Together these used 87 vCPU-hours."]}}